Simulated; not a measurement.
{"material": "amorphous SiO₂/largely crystalline HfO₂ with an oxide layer of 50% Bi and 50% Rb", "family": "dipole layers between amorphous silica and largely crystalline hafnia", "design": {"dopant": "Rb", "codopant": "Bi", "share": 50}, "added_cations_1e14_per_cm2": {"Bi": 3.63, "Rb": 3.63}, "method": "Learned potentials made this structure. NEP89 quenched the two films, and PET-MAD relaxed them, and then, with every mass set to 25 u, melted the middle of the stack at 5000 K, held it at 3200 K for 4.5 ps, cooled it to 1400 K in 9 ps and then to 100 K, and relaxed it. r²SCAN at 500 eV (PAW, Γ point, dipole correction) then relaxed it for up to 12 steps, towards 0.12 eV/Å. Atoms tagged 0 stayed where the potentials put them, and those tagged 2 moved as one body. The undoped stacks' and crystalline oxides' values were calculated beforehand in the DFT code, with the same PAW files. A threshold shift is the vacuum step of a blank, which is the same stack with a layer of HfO₂, less this stack's.", "check_against_measurements": "This method missed its check: for six elements, differences between mean shifts were 0.32 V off, where 0.25 was allowed and predicting no change gives 0.44. That supports a large change's direction, and not its size. The other quantities are unchecked. No measured shift was compared for Bi. No measured shift was compared for Rb.", "limits": "There is no silicon channel, gate metal or fixed charge, and the layer was put at the interface by hand. The potentials have no explicit long-range electrostatics. PET-MAD's energies favour large dipoles more than r²SCAN's do, so it probably exaggerates differences between layers. The slab's free faces can set its gap. The melt's height is fixed by an assumed volume for each oxide, which the added thickness mostly repeats.", "note": "This is one small glass. Its step scatters from glass to glass by 0.6 to 1.2 V, depending on the layer, so only the mean of many is a prediction. A state's shares are as the DFT code divides it among the atoms, and another division would give other shares.", "zero_of_the_shifts": "The blank only adds HfO₂ to HfO₂, which should shift nothing, yet its vacuum step lies 0.26 ± 0.05 V from that of the stack with no layer, for an unknown cause. So the zero of these shifts is unsure by about that much, and those from the blank were mostly more negative than the measured ones.", "threshold_shift_of_all_cells_V": {"mean": -1.422, "standard_error": 0.084, "cells": 125, "mean_from_the_stack_with_no_layer": -1.171}, "r2SCAN": {"vacuum_step_hafnia_less_silica_eV": 1.3, "slab_gap_eV": 3.059, "highest_filled_state_shares": {"O": 0.94, "Si": 0.0, "Hf": 0.05, "Bi": 0.01, "Rb": 0.0}, "lowest_empty_state_shares": {"O": 0.68, "Si": 0.28, "Hf": 0.0, "Bi": 0.01, "Rb": 0.02}, "threshold_shift_V": -2.801, "largest_force_left_eV_per_angstrom": 0.095, "dopants": {"Bi": {"effective_coordination_number": 3.38, "oxygen_bond_angstrom": 2.151, "share_of_its_oxygens_on_Si": 0.14, "share_of_its_oxygens_on_Hf": 0.86}, "Rb": {"effective_coordination_number": 6.13, "oxygen_bond_angstrom": 2.994, "share_of_its_oxygens_on_Si": 0.74, "share_of_its_oxygens_on_Hf": 0.37}}, "Si_O_Si_bridges": 44, "oxygens_on_one_Si": 8, "O_O_bonds": 0}, "structure_from_the_learned_potentials": {"cell_angstrom": [10.5, 10.5, 30.0], "elements": "O Si O O O O Si O O O Si O O O Si O O Si O Si O Si O O O Si O Si Si O Si Si O O O O Si O O O O O Si O O O O O Si Si Si Si O O O O O O O O Si O O Si Si Si O O Si O Si O O Hf O Hf Hf Hf Hf O Hf O Hf Hf O O Hf O Hf O Hf O Hf O O Hf O O O Hf O Hf O O O O O O O O O O Hf O O O O O O O O O O O Hf Hf Hf O Hf O O Hf O O O O Hf O Hf O Hf O O O O Bi O Rb Rb O Rb Bi O Bi Rb O O Bi O O", "tags": "0101000010011010010001010111010000100011110111101101010110111110100100111122112212211212121122221111122122211221212221111222122111121211122221211111111111111111", "positions_angstrom": [[2.121, 7.28, 5.443], [6.247, 9.417, 9.956], [10.264, 1.556, 8.178], [3.981, 2.805, 12.864], [2.691, 8.242, 7.933], [8.355, 8.876, 6.998], [4.831, 10.38, 6.327], [0.05, 10.174, 6.217], [6.427, 1.447, 12.308], [6.27, 8.581, 8.566], [0.687, 0.964, 6.954], [2.157, 9.289, 11.097], [1.372, 2.397, 10.14], [10.127, 7.461, 5.814], [1.088, 8.11, 11.511], [0.096, 8.623, 8.23], [5.405, 4.219, 6.593], [5.383, 4.776, 10.271], [1.073, 3.748, 7.783], [0.381, 2.865, 8.937], [3.674, 9.359, 5.748], [9.035, 3.339, 11.13], [3.021, 3.514, 5.92], [7.56, 8.871, 10.721], [0.8, 4.905, 5.459], [3.317, 1.377, 13.245], [6.432, 5.835, 13.631], [4.085, 10.353, 15.646], [0.868, 6.426, 6.027], [4.04, 4.908, 11.166], [1.425, 3.586, 6.208], [3.498, 0.993, 8.55], [4.831, 1.484, 5.853], [4.603, 10.494, 7.919], [6.306, 0.537, 9.832], [6.742, 6.724, 6.836], [9.913, 8.779, 6.768], [4.023, 2.496, 8.152], [3.469, 0.755, 10.115], [4.375, 0.51, 17.068], [8.028, 9.447, 13.264], [8.339, 4.447, 12.075], [6.857, 8.356, 7.08], [3.986, 0.086, 12.54], [1.434, 7.41, 12.859], [9.816, 3.856, 9.75], [6.496, 5.743, 10.957], [1.055, 6.288, 7.646], [3.382, 4.289, 12.524], [7.366, 5.752, 12.34], [1.317, 7.613, 8.536], [8.523, 8.606, 12.023], [0.813, 2.128, 5.805], [10.076, 8.813, 11.543], [2.126, 0.716, 7.697], [3.295, 1.07, 14.812], [1.789, 1.423, 12.657], [6.137, 9.443, 6.084], [5.778, 3.199, 10.283], [1.172, 7.209, 10.089], [3.593, 9.97, 11.104], [8.108, 2.218, 10.493], [1.8, 4.027, 12.205], [5.452, 5.758, 7.206], [6.569, 1.838, 10.777], [3.242, 7.932, 6.415], [4.287, 6.706, 6.6], [4.839, 9.015, 10.682], [4.372, 2.923, 6.608], [5.309, 5.519, 8.813], [1.173, 2.6, 11.75], [8.427, 6.978, 12.27], [4.57, 6.754, 16.091], [1.037, 5.677, 18.792], [2.64, 3.395, 22.536], [4.391, 4.809, 23.022], [7.776, 5.762, 18.956], [9.629, 3.307, 20.345], [4.39, 10.057, 23.035], [6.145, 5.921, 22.741], [6.115, 8.217, 20.489], [9.639, 3.392, 22.54], [0.89, 4.807, 23.022], [2.81, 8.088, 20.454], [4.484, 7.196, 20.952], [2.64, 0.669, 22.739], [9.649, 8.513, 20.481], [4.389, 8.683, 24.507], [7.866, 0.613, 19.294], [7.886, 3.434, 24.494], [4.456, 0.247, 19.041], [3.089, 1.56, 19.549], [9.641, 2.141, 24.124], [2.64, 8.643, 22.552], [4.387, 3.437, 24.492], [0.892, 10.055, 23.035], [9.633, 4.824, 18.843], [9.47, 9.736, 18.944], [6.349, 2.176, 15.164], [3.045, 7.556, 17.227], [6.279, 9.525, 18.88], [7.892, 4.807, 23.025], [0.89, 6.241, 24.552], [7.843, 9.783, 20.958], [4.391, 0.998, 24.552], [6.138, 3.397, 22.538], [6.138, 8.645, 22.552], [0.911, 4.638, 20.857], [7.98, 2.122, 20.709], [0.891, 0.997, 24.553], [0.893, 3.436, 24.492], [9.511, 1.92, 18.77], [2.641, 7.388, 24.131], [4.391, 4.08, 20.797], [7.896, 6.241, 24.555], [9.64, 0.664, 22.744], [6.143, 0.67, 22.741], [2.916, 6.584, 19.003], [7.873, 4.647, 20.87], [0.784, 2.1, 20.626], [0.927, 9.758, 20.869], [9.642, 5.919, 22.737], [9.639, 8.641, 22.55], [4.39, 6.242, 24.551], [6.261, 3.319, 20.387], [7.889, 10.055, 23.037], [6.141, 2.145, 24.122], [8.368, 6.906, 17.373], [2.526, 3.302, 20.377], [5.898, 1.567, 19.469], [2.069, 4.014, 18.564], [2.641, 2.146, 24.121], [4.405, 9.73, 20.857], [2.639, 5.922, 22.736], [6.023, 6.992, 18.697], [3.081, 9.094, 18.658], [6.938, 0.624, 14.055], [7.891, 0.996, 24.557], [9.642, 7.388, 24.131], [0.891, 8.683, 24.507], [6.142, 7.39, 24.133], [6.631, 4.172, 18.606], [7.886, 8.681, 24.508], [8.013, 7.266, 20.366], [3.508, 5.228, 13.813], [4.6, 7.018, 14.026], [1.345, 6.631, 16.953], [4.395, 3.581, 16.738], [8.748, 6.483, 9.269], [8.749, 1.078, 14.767], [0.305, 9.743, 14.652], [0.831, 0.619, 19.1], [5.454, 9.914, 14.865], [8.112, 2.366, 16.306], [0.353, 5.583, 14.484], [7.569, 0.659, 17.294], [0.716, 7.294, 20.073], [6.754, 8.196, 17.115], [3.068, 9.084, 15.781], [10.112, 2.647, 12.104]]}, "structure_after_r2SCAN": {"cell_angstrom": [10.5, 10.5, 30.0], "elements": "O Si O O O O Si O O O Si O O O Si O O Si O Si O Si O O O Si O Si Si O Si Si O O O O Si O O O O O Si O O O O O Si Si Si Si O O O O O O O O Si O O Si Si Si O O Si O Si O O Hf O Hf Hf Hf Hf O Hf O Hf Hf O O Hf O Hf O Hf O Hf O O Hf O O O Hf O Hf O O O O O O O O O O Hf O O O O O O O O O O O Hf Hf Hf O Hf O O Hf O O O O Hf O Hf O Hf O O O O Bi O Rb Rb O Rb Bi O Bi Rb O O Bi O O", "tags": "0101000010011010010001010111010000100011110111101101010110111110100100111122112212211212121122221111122122211221212221111222122111121211122221211111111111111111", "positions_angstrom": [[2.121, 7.28, 5.443], [6.318, 9.425, 9.957], [10.264, 1.556, 8.178], [4.141, 2.859, 12.968], [2.691, 8.242, 7.933], [8.355, 8.876, 6.998], [4.831, 10.38, 6.327], [0.05, 10.174, 6.217], [6.559, 1.465, 12.308], [6.27, 8.581, 8.566], [0.687, 0.964, 6.954], [2.293, 9.211, 11.202], [1.421, 2.428, 10.117], [10.127, 7.461, 5.814], [1.132, 8.095, 11.52], [0.096, 8.623, 8.23], [5.405, 4.219, 6.593], [5.506, 4.763, 10.256], [1.073, 3.748, 7.783], [0.381, 2.865, 8.937], [3.674, 9.359, 5.748], [9.144, 3.294, 11.148], [3.021, 3.514, 5.92], [7.661, 8.896, 10.664], [0.8, 4.905, 5.459], [3.492, 1.404, 13.279], [6.667, 5.887, 13.563], [4.447, 10.273, 15.559], [0.868, 6.426, 6.027], [4.2, 4.881, 11.178], [1.425, 3.586, 6.208], [3.498, 0.993, 8.55], [4.831, 1.484, 5.853], [4.603, 10.494, 7.919], [6.36, 0.546, 9.816], [6.742, 6.724, 6.836], [9.913, 8.779, 6.768], [4.023, 2.496, 8.152], [3.465, 0.716, 10.102], [4.876, 0.35, 16.976], [8.164, 9.325, 13.229], [8.407, 4.387, 12.058], [6.857, 8.356, 7.08], [4.138, 0.146, 12.5], [1.328, 7.363, 12.874], [9.83, 3.854, 9.736], [6.644, 5.738, 10.878], [1.055, 6.288, 7.646], [3.541, 4.334, 12.569], [7.542, 5.758, 12.246], [1.317, 7.613, 8.536], [8.666, 8.591, 11.933], [0.813, 2.128, 5.805], [10.181, 8.89, 11.42], [2.126, 0.716, 7.697], [3.55, 0.993, 14.826], [1.969, 1.477, 12.669], [6.137, 9.443, 6.084], [5.958, 3.198, 10.223], [1.225, 7.213, 10.081], [3.679, 9.967, 11.126], [8.272, 2.112, 10.524], [1.977, 4.055, 12.19], [5.452, 5.758, 7.206], [6.704, 1.824, 10.77], [3.242, 7.932, 6.415], [4.287, 6.706, 6.6], [4.927, 9.018, 10.693], [4.372, 2.923, 6.608], [5.309, 5.519, 8.813], [1.328, 2.638, 11.752], [8.62, 6.948, 12.063], [5.147, 6.724, 15.978], [1.874, 5.38, 18.749], [3.512, 3.106, 22.372], [5.263, 4.52, 22.857], [8.634, 5.446, 18.735], [10.461, 2.997, 20.184], [5.262, 9.768, 22.871], [7.017, 5.632, 22.577], [6.987, 7.92, 20.319], [10.511, 3.103, 22.376], [1.762, 4.518, 22.857], [3.683, 7.801, 20.335], [5.359, 6.899, 20.777], [3.512, 0.38, 22.575], [10.512, 8.239, 20.322], [5.261, 8.394, 24.343], [8.738, 0.314, 19.1], [8.758, 3.145, 24.33], [5.3, -0.02, 18.893], [3.955, 1.24, 19.527], [10.513, 1.852, 23.959], [3.512, 8.354, 22.387], [5.259, 3.148, 24.328], [1.763, 9.766, 22.871], [10.488, 4.532, 18.662], [10.348, 9.444, 18.749], [6.834, 2.072, 15.254], [3.604, 7.426, 17.132], [7.102, 9.21, 18.662], [8.764, 4.518, 22.861], [1.762, 5.952, 24.388], [8.704, 9.485, 20.765], [5.263, 0.709, 24.388], [7.009, 3.108, 22.373], [7.01, 8.356, 22.388], [1.772, 4.353, 20.702], [8.83, 1.799, 20.554], [1.763, 0.708, 24.389], [1.765, 3.147, 24.328], [10.345, 1.634, 18.601], [3.513, 7.099, 23.967], [5.266, 3.782, 20.62], [8.768, 5.952, 24.391], [10.512, 0.375, 22.58], [7.014, 0.381, 22.577], [3.742, 6.339, 18.811], [8.723, 4.349, 20.679], [1.626, 1.819, 20.472], [1.778, 9.499, 20.696], [10.514, 5.63, 22.573], [10.51, 8.352, 22.386], [5.262, 5.954, 24.387], [7.126, 3.009, 20.225], [8.761, 9.766, 22.873], [7.013, 1.856, 23.958], [9.064, 6.485, 17.01], [3.399, 3.01, 20.243], [6.769, 1.272, 19.266], [2.931, 3.731, 18.44], [3.513, 1.857, 23.957], [5.287, 9.421, 20.677], [3.511, 5.633, 22.572], [6.86, 6.653, 18.535], [3.824, 8.879, 18.564], [7.275, 0.616, 13.983], [8.763, 0.707, 24.393], [10.514, 7.099, 23.967], [1.763, 8.394, 24.343], [7.014, 7.101, 23.968], [7.506, 3.84, 18.416], [8.758, 8.392, 24.344], [8.911, 6.978, 20.105], [3.719, 5.353, 13.78], [4.915, 7.111, 13.959], [1.935, 6.453, 16.944], [5.121, 3.688, 16.707], [8.804, 6.431, 9.189], [9.166, 1.065, 14.44], [0.595, 9.622, 14.802], [1.724, 0.346, 18.954], [5.763, 9.877, 14.686], [8.729, 2.19, 16.191], [0.444, 5.633, 14.784], [8.398, 0.382, 17.074], [1.593, 7.007, 20.017], [7.448, 7.826, 16.911], [3.47, 8.962, 15.674], [10.271, 2.692, 12.111]]}, "run_times": ["melt and quench of 2 cells with the learned potential PET-MAD, 64 runs (160 atoms): 1,852 to 6,949 s each on 4 vCPUs (AMD EPYC, Intel Xeon).", "r²SCAN relaxation, 125 runs (160 atoms): 99 to 931 s each on 16 vCPUs (AMD EPYC, Intel Xeon).", "HSE06 single point, 3 runs (160 atoms): 389 to 431 s each on 16 vCPUs (AMD EPYC)."]}